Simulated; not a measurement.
{"formula": "PrCoSi", "space_group": "P4/nmm", "property": "magnetic ground state among collinear orders", "method": {"name": "r²SCAN+rVV10", "program": "our DFT code", "known_error": "On metals of V to Ni other than oxides and halides in our tests, it told rightly whether a magnet has a net moment or is an antiferromagnet in 82 of 96, made strong magnets' net moments 14% too large on average, and gave moments to 13 of 22 that have no magnetic order. Its competing phases and elements may have used any of our builds. Put on one zero, their energies agreed within 0.13 meV per atom in nine of ten, but about one magnetic run in fifty ended in another state."}, "notes": ["The moments are spins alone, and a site's is that within a sphere whose radius is about 0.4 of its atom's shortest bond.", "Pr is calculated as trivalent, with its 4f electrons held in the core, so their moment and levels are left out. Its PAW file is pslibrary's, regenerated with an added f projector that was set by agreement with VASP.", "Plain r²SCAN's moments in the antiferromagnetic metals that we tested were about right where the measured ones are large, but 1 to 2 μB too high where those are about 2 μB or less. Plain r²SCAN also gives moments, small or large, to many metals that have no magnetic order."], "caution": "Some of these results are doubtful; see the notes after them.", "structure": {"origin_choice": 2, "cell": {"a": 4.028, "c": 7.081}, "sites": [["Pr", "2c", 0.25, 0.25, 0.3122], ["Co", "2a", 0.75, 0.25, 0], ["Si", "2c", 0.25, 0.25, 0.8354]], "relaxed_in": "r²SCAN+rVV10", "starting_structure": "a calculated one from the Materials Project"}, "values": {"magnetic_order_without_4f_moments": "antiferromagnetic", "kind_of_order_is_decided_in_this_method": true, "net_moment_without_4f_moments_μB_per_formula_unit": 0.0, "site_moments_without_4f_moments_μB": {"Co": [0.85, -0.85]}, "list_of_orders": [{"order": "the ground state's order (spins opposed in half of the Co–Co pairs at 2.85 Å and none at 7.05 Å)", "energy_meV_per_magnetic_atom": -0.8}, {"order": "parallel spins (0.6 μB on Co)", "energy_meV_per_magnetic_atom": 0}, {"order": "spins opposed in none of the Co–Co pairs at 2.85 Å and half at 7.05 Å (0.6 μB on Co)", "energy_meV_per_magnetic_atom": 0.5}, {"order": "spins opposed in none of the Co–Co pairs at 2.85 Å and all at 7.05 Å (0.6 μB on Co)", "energy_meV_per_magnetic_atom": 1.1}, {"order": "spins opposed in all of the Co–Co pairs at 2.85 Å and none at 7.05 Å (0.6 μB on Co)", "energy_meV_per_magnetic_atom": 69}]}, "ground_state": {"method": "r²SCAN+rVV10", "program": "our DFT code", "energy_above_hull_meV_per_atom": 0}, "notes_on_the_results": {"notes": ["By their coarse meshes of k-points, the list's energies can be several meV off.", "Learned potentials relaxed some other structures of this formula and put them higher, and DFT didn't calculate them, so one may still be lower.", "Spins are opposed in half of the Co–Co pairs at 2.85 Å and in all at 4.03 Å. The spins form alternating (110) layers, 2.8 Å apart.", "This is the lowest state found from 11 collinear starts. The list's distances and energies, per Co, are from rougher runs with fewer k-points, on the structure relaxed from parallel spins. With the two compared states relaxed and with the full k-points, this state lies 8.3 meV per Co below parallel spins. The list leaves out further states, from +2.4 up.", "In its magnetic order, a distortion strains the crystal by up to 0.9%, which is averaged out in the structure that is given."]}}